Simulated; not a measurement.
{"formula": "Mg6PtAg5", "space_group": "Cmmm", "property": "orbital make-up of the electronic states", "method": {"name": "r²SCAN, with Löwdin's projections of the states", "program": "our DFT code", "known_error": "In our tests on 61 crystals, our DFT code and VASP agreed within 0.05 eV on a centre and 1 point on a share nine times in ten, but another choice of orbitals often changes a share by 10 to 60% of itself, and typically moves a centre by 0.1 eV, or by 0.3 for an early metal's d and 0.7 for a metal's p."}, "notes": ["Our DFT code projects the states on free atoms' orbitals, made orthogonal by Löwdin's method, and our own script averages over energy, so counts and shares are approximate.", "A shell's centre is the mean energy of the middle 80% of its filled states, over all its element's atoms, and its marks are the means around their 10% and 90% points. Its count includes its share of the bonds, so a formally empty shell has one too.", "Energies are from the Fermi level, and states are counted down to −12 eV. A shell may have gaps between its marks, so its centre is a mean and needn't be a level. Weight in a distant band can pull a mark far out, and the centre too.", "Densities of states are of both spins, and are converged to about 5%, except beside narrow peaks and in dips. Those at the Fermi level are averaged over about 0.1 eV, so beside a steep edge they take in its tail.", "These states are calculated without spin–orbit coupling, which would split Pt 5d."], "caution": "Some of these results are doubtful; see the notes after them.", "structure": {"cell": {"a": 4.618, "b": 13.899, "c": 6.565}, "sites": [["Mg", "4k", 0, 0, 0.2373], ["Mg", "8n", 0, 0.3393, 0.2446], ["Pt", "2b", 0.5, 0, 0], ["Ag", "2c", 0.5, 0, 0.5], ["Ag", "4i", 0, 0.171, 0], ["Ag", "4j", 0, 0.1691, 0.5]], "relaxed_in": "r²SCAN", "starting_structure": "a calculated one from the Alexandria database"}, "values": {"filled_shells": {"Pt 5d": {"electrons_per_atom": 9.5, "centre_eV": -3.16, "lower_mark_eV": -4.3, "upper_mark_eV": -2.1}, "Ag 4d": {"electrons_per_atom": 9.9, "centre_eV": -5.4, "lower_mark_eV": -6.1, "upper_mark_eV": -4.6}}, "states_at_the_fermi_level_per_eV_per_atom": 0.3, "mean_states_per_eV_per_atom_in_ranges_from_the_fermi_level": {"−1.5 to 0 eV": 0.31, "−0.3 to 0 eV": 0.29, "0 to 0.3 eV": 0.28, "0 to 1.5 eV": 0.25}, "shares_at_the_fermi_level_percent": {"Pt 5d": 5, "Ag 4d": 4, "the rest": 91}, "states_at_the_fermi_level_per_eV_per_atom_of_its_element": {"Pt 5d": 0.18, "Ag 4d": 0.029}}, "ground_state": {"method": "r²SCAN", "program": "our DFT code", "energy_above_hull_meV_per_atom": 3, "magnetic_order": "none"}, "notes_on_the_results": {"notes": ["Within 1.5 eV of the Fermi level the density of states, per eV and atom and averaged over about 0.1 eV, is highest (0.33) at −0.80 eV. Within 1.5 eV of the Fermi level it is lowest (0.23) at +1.05 eV.", "The rest of the states lies in shells that aren't named, such as most elements' outer s, or in no orbital, as between the atoms. At the Fermi level it is so large that the named shells are a poor description. Most metals' empty p shells aren't projected on, so their neighbours' counts and shares take in part of that weight."]}, "run_times": {"this_property": ["Our DFT code, r²SCAN single point with density of states (12 atoms, 384 k-points, 2,250-point k-mesh for the density of states): 40 s on 16 vCPUs (AMD EPYC)."]}}